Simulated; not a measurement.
{"formula": "NaCePd2In4", "space_group": "Amm2", "property": "Bader charges", "method": {"name": "r²SCAN, with Bader's analysis of the density", "program": "our DFT code", "known_error": "In our tests on over 100 crystals, our DFT code's and VASP's mean charges of an element differed by 0.01 e in the median, and by about 0.3 e at most, in perchlorates, where our DFT code's match a calculation with all the electrons."}, "notes": ["Sites are numbered by element in the order of the structure's list, and are given only where an element's atoms differ by 0.05 e or more.", "A Bader charge is not an oxidation state: in a salt it's usually smaller, and in an alloy it also counts how the atoms share the space.", "Our own script averages the atoms' charges, and gives any maximum of the density on a bond between two like atoms of a non-metal or metalloid to those atoms.", "Electrons between the atoms, as in an electride, count as an atom's unless the density has a maximum there.", "The remaining notes are on the crystal's structure and ground state.", "r²SCAN leaves the 4f electron of trivalent Ce at the Fermi level, which can make an insulator a metal. A partly filled 4f shell has several states in r²SCAN, and a calculation can end in one that is up to 0.1 eV per atom above the lowest.", "r²SCAN can give a metal moments that are too large, or that the real one lacks, and can choose the wrong order."], "caution": "The crystal's structure or ground state is in some doubt; see the notes after the results.", "values": {"mean_charges_e": {"Na": 0.8, "Ce": 1.41, "Pd": -1.04, "In": -0.03}, "charges_of_unlike_sites_e": {"Pd1": -0.99, "Pd2": -1.1}, "mean_basin_volumes_Å3": {"Na": 9.4, "Ce": 22.9, "Pd": 24.1, "In": 25.2}}, "structure": {"cell": {"a": 7.767, "b": 4.549, "c": 10.275}, "sites": [["Na", "2a", 0, 0, 0], ["Ce", "2b", 0.5, 0, 0.1355], ["Pd", "2a", 0, 0, 0.2784], ["Pd", "2b", 0.5, 0, 0.8559], ["In", "4c", 0.1906, 0, 0.7154], ["In", "4c", 0.2935, 0, 0.4256]], "relaxed_in": "r²SCAN", "starting_structure": "a calculated one from the Open Quantum Materials Database"}, "ground_state": {"method": "r²SCAN", "program": "our DFT code", "energy_above_hull_meV_per_atom": 0, "magnetic_order": "ferromagnetic", "kind_of_order_is_decided_in_this_method": false}, "notes_on_the_results": {"notes": ["The remaining notes are on the crystal's structure and ground state.", "The magnetic order is undecided, since the lowest states are too close to rank with confidence.", "The magnetic order is in doubt, since the runs that ranked the orders may have filled the orbitals differently."]}, "run_times": {"this_property": ["Our DFT code, r²SCAN single point with Bader charges (8 atoms, 540 k-points, spin-polarised): 2.3 min on 16 vCPUs (Intel Xeon)."]}}